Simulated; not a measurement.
{"formula": "NbO2", "space_group": "P2_1/c", "property": "lattice thermal conductivity", "of": {"temperature_K": 600}, "method": {"name": "the phonons' Boltzmann equation with three-phonon, four-phonon and isotope scattering, and wave-like tunnelling between branches, on forces from r²SCAN", "program": "The DFT code, phono3py 4.13 and FourPhonon 1.3, with our own scripts for the force constants", "known_error": "In our test of r²SCAN near 300 K on 7 crystals with such strongly damped phonons, it was typically a factor of 1.4 from the measured value, and mostly too low."}, "notes": ["The conductivity is a mean over directions, for the perfect lattice as it is at 0 K, whether or not that survives to this temperature.", "The force constants were fitted to the forces in 118 randomly displaced supercells, with Born charges found by perturbation theory with r²SCAN.", "The strongest bonds set the cubic forces' share, which says little of a loosely held atom.", "The carriers' medians are weighted by the heat that each mode carries, and that of the free path needn't be the product of the other two. These medians follow whichever modes still carry the heat, so more scattering can raise them.", "Branches are counted from the lowest at each wavevector.", "The phonons' mesh has 729 wavevectors, and a listed mode's share of the heat is that of all its equivalent wavevectors together. The modes nearest Γ also stand for the longer waves that the mesh misses, so their shares, and those of the lowest frequencies, depend on the mesh.", "Tunnelling between branches is in the conductivity, and is left out of the shares of the heat and of the medians.", "The grains' walls are taken to scatter every phonon. The values by axis within one grain have the bulk crystal's tunnelling.", "An element's sites are numbered in the order in which the structure lists them.", "Wavevectors q are in the reciprocal axes of the conventional cell."], "caution": "Some of these results are doubtful; see the notes after them.", "values": {"conductivity_W_per_m_K": 4.5, "conductivity_by_axis_W_per_m_K": {"a": 4.5, "b": 4.1, "c": 4.5}, "principal_conductivities_W_per_m_K": [4.1, 4.3, 5.3], "isotopically_pure_conductivity_W_per_m_K": 4.5, "conductivity_in_100_nm_grains_W_per_m_K": 3.8, "conductivity_by_axis_within_one_100_nm_grain_W_per_m_K": {"a": 3.7, "b": 3.5, "c": 3.7}, "frequency_below_which_heat_is_carried_in_100_nm_grains_cm-1": {"50%": 103, "90%": 302}, "percent_of_heat_by_the_lowest_three_branches_in_100_nm_grains": 64, "lattice_thermal_diffusivity_mm2_per_s": 1.4, "isochoric_heat_capacity_MJ_per_m3_K": 3.27, "heat_carriers": {"median_free_path_nm": 11, "median_speed_km_per_s": 3.5, "median_lifetime_ps": 3.1, "percent_of_heat_capacity_that_carries_half_the_heat": 1.1}, "frequency_below_which_heat_is_carried_cm-1": {"50%": 90, "90%": 278}, "percent_of_heat_by_frequency_cm-1": {"0 to 50": 18, "50 to 100": 40, "100 to 150": 17, "150 to 200": 8, "200 to 250": 6, "250 to 300": 4, "300 to 350": 4, "over 350": 5}, "percent_of_heat_by_branch": {"1": 29, "2": 18, "3": 24, "4": 4, "5": 2, "6": 2, "7 to 36": 21}, "modes_that_carry_the_most_heat": [{"branch": 3, "at": "q = (1/9, 0, 0)", "equivalent_wavevectors": 2, "frequency_cm-1": 59, "speed_km_per_s": 8.0, "lifetime_ps": 12, "percent_of_heat": 2.8}, {"branch": 3, "at": "q = (0, 1/9, 0)", "equivalent_wavevectors": 2, "frequency_cm-1": 56, "speed_km_per_s": 7.1, "lifetime_ps": 13, "percent_of_heat": 2.8}, {"branch": 3, "at": "q = (0, 0, 1/9)", "equivalent_wavevectors": 2, "frequency_cm-1": 56, "speed_km_per_s": 7.6, "lifetime_ps": 11, "percent_of_heat": 2.4}, {"branch": 3, "at": "q = (1/9, 0, −1/9)", "equivalent_wavevectors": 2, "frequency_cm-1": 55, "speed_km_per_s": 7.0, "lifetime_ps": 13, "percent_of_heat": 2.3}, {"branch": 1, "at": "q = (0, 0, 1/9)", "equivalent_wavevectors": 2, "frequency_cm-1": 29, "speed_km_per_s": 3.9, "lifetime_ps": 38, "percent_of_heat": 2.0}, {"branch": 2, "at": "q = (1/9, 0, 0)", "equivalent_wavevectors": 2, "frequency_cm-1": 28, "speed_km_per_s": 3.8, "lifetime_ps": 32, "percent_of_heat": 1.7}, {"branch": 1, "at": "q = (1/9, 0, −1/9)", "equivalent_wavevectors": 2, "frequency_cm-1": 30, "speed_km_per_s": 3.8, "lifetime_ps": 30, "percent_of_heat": 1.6}, {"branch": 3, "at": "q = (1/9, 1/9, 0)", "equivalent_wavevectors": 4, "frequency_cm-1": 80, "speed_km_per_s": 7.2, "lifetime_ps": 4.5, "percent_of_heat": 1.6}], "heat_capacity_weighted_anharmonic_linewidth_percent_of_frequency": 4.4, "cubic_forces_at_classical_thermal_displacements_percent_of_harmonic": 23, "four_phonon_percent_of_heat_carrying_phonons_scattering": 7, "tunnelling_percent_of_conductivity": 15}, "structure": {"cell": {"a": 5.692, "b": 4.845, "c": 5.7, "beta": 116.53}, "sites": [["Nb", "4e", 0.2309, 0.0227, 0.2156], ["O", "4e", 0.1242, 0.7281, 0.404], ["O", "4e", 0.4045, 0.1997, 0.6083]], "relaxed_in": "r²SCAN", "starting_structure": "a calculated one from the Open Quantum Materials Database"}, "ground_state": {"method": "r²SCAN", "program": "dft", "energy_above_hull_meV_per_atom": 0, "magnetic_order": "none"}, "notes_on_the_results": {"notes": ["The direction of the lowest principal value lies along b.", "The conductivity would be 6% higher without four-phonon scattering, and unchanged in the relaxation-time approximation.", "Our own correction for the longest sound waves, which phono3py's mesh samples poorly, gives 11% of the conductivity.", "Tunnelling isn't calculated again for the mean values without four-phonon scattering, with one isotope of each element and in grains, but is held at 0.70 W/(m K).", "By the fitted force constants, the lowest optical mode at Γ is 124 cm⁻¹, with 94% of its kinetic energy on O (51% on O1 and 43% on O2); and the lowest mode of the waves that double the cell, at q = (1/2, 1/2, 1/2), is 78 cm⁻¹, with 89% of its kinetic energy on Nb and 11% on O.", "At 600 K its phonons are strongly damped. Heat then also shifts their frequencies, which is left out, and can change the value by a third or more.", "A separate calculation of its harmonic spectrum, by frozen waves, found no imaginary mode at its own wavevectors.", "The remaining notes are on the crystal's structure and ground state.", "In r²SCAN, a gap as narrow as this crystal's is often half the real one, or less."]}, "run_times": {"this_property": ["Drawing of randomly displaced supercells: 2 s on 4 vCPUs (AMD EPYC).", "r²SCAN single point, 122 runs: from 13 s (36 atoms, 40 k-points) to 59 s (60 atoms, 72 k-points) on 16 vCPUs, summing to 53 min.", "r²SCAN DFPT permittivity and Born charges with their ground state (12 atoms, 160 k-points, further k-points of its own for the field's response): 21 s on 16 vCPUs (AMD EPYC).", "phono3py and FourPhonon, phonon Boltzmann transport with three-phonon scattering and randomly sampled four-phonon processes, after a fit of force constants to given forces (12 atoms, 729 three-phonon q-points): 7.4 min on 16 vCPUs (AMD EPYC).", "Together these used 16 vCPU-hours."]}}